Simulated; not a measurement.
{"formula": "Si2CN4", "space_group": "Aea2", "property": "a dopant's or impurity's charge states, levels and formation energy", "of": {"defect": "interstitial Zn"}, "series": ["Guests between the atoms in Si2CN4 (Aea2)", "Zn between the atoms in different crystals"], "results": {"r²SCAN": {"method": {"name": "r²SCAN supercell at one k-point, searched from several starting structures in PBEsol, corrected for its size, and set against HSE06's band edges, with the energies of the states that are stable or nearly so from a larger supercell of 168 atoms", "program": "VASP 6.6.1 for the supercells and the alignment of the band edges, and our DFT code for the host's permittivities, gap in HSE06 and competing phases, with our own scripts for the search, the relaxations and the size correction", "known_error": "As it's run here, against 10 measured levels of interstitials (all in Si or Ge), this method was 0.08 eV off on average, or 7% of the gap (18% at worst), where guessing mid-gap is 27% off. Any that it didn't find in the gap (2) count as at its edge. That passed our mark. The tests of the method as it's run here weren't blind: the calculation, and our rules for which values count, were refined after results on those cases had been seen, though nothing was fitted to them. Formation energies were checked only for 8 interstitial 3d metals in Si, and were 0.43 eV (16%) from measured ones on average, and mostly too low.", "formation_energies": "They are VASP's, all raised by 0.02 eV, which is our DFT code's difference from it on single points at a charge of 0, each with its own elements. That is because VASP's PAW files here are lighter."}, "values": {"host_band_gap_in_HSE06_eV": 5.77, "stable_charges": [2, 0], "further_charges_may_be_stable": true, "transition_levels": [{"charges": "+2/0", "above_valence_band_eV": 2.65, "below_conduction_band_eV": 3.12}], "formation_energy_with_fermi_level_at_valence_band_top_eV": {"+2": -1.86, "+1": 0.97, "0": 3.44}, "formation_energy_with_fermi_level_in_mid_gap_eV": 3.44, "growth_for_these_energies": {"chemical_potentials_from_elements_at_0_K_eV": {"Zn": -0.88}, "in_equilibrium_with": ["the phases into which the crystal would decompose, in its place", "solid ZnSiN₂ from the Materials Project", "solid Si₃N₄ from the Materials Project"]}, "capture_of_a_carrier": {"charge_before": 2, "captures": "electron", "zero_phonon_line_eV": 2.95, "relaxation_energy_eV": 1.32, "mean_phonon_energy_meV": 69, "huang_rhys_factor": null, "classical_barrier_to_nonradiative_capture_eV": 0.51, "emission_peak_if_radiative_eV": 1.63, "emission_width_at_300_K_eV": 0.76}}, "bader_charges": {"method": "Bader's partition of r²SCAN's density in our DFT code, on VASP's structures and spins, in units of e. They are usually much smaller than formal charges.", "by_the_cell's_charge": {"+2": {"guest": 1.26, "nearest_neighbours": [{"element": "N", "count": 4, "mean_charge": -1.87, "in_the_perfect_crystal": -1.96}]}, "0": {"guest": 0.15, "nearest_neighbours": [{"element": "C", "count": 4, "mean_charge": 1.9, "in_the_perfect_crystal": 1.94}, {"element": "N", "count": 6, "mean_charge": -1.81, "in_the_perfect_crystal": -1.81}]}, "−1": {"guest": 0.82, "nearest_neighbours": [{"element": "C", "count": 1, "mean_charge": 1.17, "in_the_perfect_crystal": 1.94}, {"element": "N", "count": 1, "mean_charge": -1.77, "in_the_perfect_crystal": -1.81}]}, "−2": {"guest": 0.87, "nearest_neighbours": [{"element": "C", "count": 1, "mean_charge": 1.07, "in_the_perfect_crystal": 1.94}, {"element": "N", "count": 2, "mean_charge": -1.79, "in_the_perfect_crystal": -1.81}]}, "−3": {"guest": 0.86, "nearest_neighbours": [{"element": "C", "count": 1, "mean_charge": 1.03, "in_the_perfect_crystal": 1.94}, {"element": "N", "count": 2, "mean_charge": -1.82, "in_the_perfect_crystal": -1.81}]}}}, "second_code": {"method": "Our DFT code repeated the stable states in r²SCAN as single points on VASP's structures and spins, with its own PAW files and its own energies of the elements. It then searched each for a lower electronic state, with the spin free and the atoms held. The structures, the band edges, any change in a larger supercell and any hydrogen-like estimate are taken from the first calculation, so those aren't checked.", "levels_above_valence_band": {"(+2/0)": {"VASP_eV": 2.65, "dft_eV": 2.69, "difference_as_percent_of_the_gap": 0.6}}, "formation_energy_from_the_elements_in_mid_gap": {"VASP_eV": 2.55, "dft_eV": 2.57, "difference_as_percent": 0.8}, "search_by_charge": {"+2": "It found no state more than 0.05 eV lower.", "0": "It found no state more than 0.05 eV lower.", "−1": "It found no state more than 0.05 eV lower.", "−2": "It found no state more than 0.05 eV lower.", "−3": "It found no state more than 0.05 eV lower."}}, "g0w0": {"method": "Our DFT code ran G₀W₀ from r²SCAN, without spin–orbit coupling, on the host's own cell, with a k-mesh of 3×3×3, and on the defect's closed shells, with the supercell's 84 sites and one k-point. A closed shell's quasiparticle gives the level with the atoms held, and our own code corrects that for the cell's size, taking its charge as a point. VASP's energy of the relaxation that follows is added where an electron leaves, and subtracted where one arrives. A level that takes several electrons at once is the mean of its steps. These levels weren't converged in the cell's size or checked against measurements, and a d or f level can depend strongly on the functional from which G₀W₀ starts.", "host's_gap_eV": 7.07, "levels": {"(+2/0)": {"r²SCAN's_level_as_percent_of_HSE06's_gap": 46, "G₀W₀'s_level_above_its_valence_band_eV": 3.35, "as_percent_of_its_gap": 47, "steps": [{"from_charge": 2, "to_charge": 1, "G₀W₀'s_level_with_the_atoms_held_eV": 4.85, "r²SCAN's_relaxation_energy_eV": 1.31, "change_in_a_larger_supercell_eV": 0.04}, {"from_charge": 0, "to_charge": 1, "G₀W₀'s_level_with_the_atoms_held_eV": 1.83, "r²SCAN's_relaxation_energy_eV": 1.31, "change_in_a_larger_supercell_eV": -0.03}]}}}}, "HSE06": {"method": {"name": "HSE06 supercell at one k-point, with the atoms relaxed from where r²SCAN left them after a search in PBEsol, and corrected for its size, with r²SCAN's changes of energy in a larger supercell of 168 atoms", "program": "Our DFT code, after the semilocal runs in VASP 6.6.1, with our own scripts for the search, the relaxations and the size correction", "known_error": "As it's run here, against 9 measured levels of interstitials (all in Si or Ge), this method was 0.13 eV off on average, or 12% of the gap (28% at worst), where guessing mid-gap is 26% off. Any that it didn't find in the gap (2) count as at its edge. That missed our pass mark, since it lacked over a fifth of the levels. It gave no value for 1 more. The tests of the method as it's run here weren't blind: the calculation, and our rules for which values count, were refined after results on those cases had been seen, though nothing was fitted to them."}, "values": {"host_band_gap_eV": 5.78, "stable_charges": null, "transition_levels": [{"charges": "+2/0", "above_valence_band_eV": 2.69, "below_conduction_band_eV": 3.09}, {"charges": "0/-2", "above_valence_band_eV": null, "below_conduction_band_eV": null}, {"charges": "-2/-3", "above_valence_band_eV": null, "below_conduction_band_eV": null}]}}, "DD-RSH-CAM": {"method": {"name": "DD-RSH-CAM supercell at one k-point, with the atoms relaxed from where r²SCAN left them after a search in PBEsol, and corrected for its size, with r²SCAN's changes of energy in a larger supercell of 168 atoms", "program": "Our DFT code, after the semilocal runs in VASP 6.6.1, with our own scripts for the search, the relaxations and the size correction", "known_error": "As it's run here, against 9 measured levels of interstitials (all in Si or Ge), this method was 0.23 eV off on average, or 20% of the gap (54% at worst), and mostly too high, where guessing mid-gap is 26% off. Any that it didn't find in the gap (2) count as at its edge. That missed our pass mark, since it lacked over a fifth of the levels. It gave no value for 1 more. The tests of the method as it's run here weren't blind: the calculation, and our rules for which values count, were refined after results on those cases had been seen, though nothing was fitted to them."}, "values": {"host_band_gap_eV": 7.46, "stable_charges": null, "transition_levels": [{"charges": "+2/0", "above_valence_band_eV": 3.77, "below_conduction_band_eV": 3.69}, {"charges": "0/-2", "above_valence_band_eV": null, "below_conduction_band_eV": null}, {"charges": "-2/-3", "above_valence_band_eV": null, "below_conduction_band_eV": null}, {"charges": "-3/-4", "above_valence_band_eV": null, "below_conduction_band_eV": null}]}}}, "formation_energy_from_the_elements_in_mid_gap": {"about": "The guest comes from its element at 0 K, and any atom that it replaces returns to its own, so no compound limits their chemical potentials. The Fermi level is in the middle of HSE06's gap, and each method has its own lowest charge there. The elements have r²SCAN's structures and magnetic orders in each method, but for weak moments and moves worth under 0.05 eV, and any change that r²SCAN found in a larger supercell is added in each. Unless it's noted otherwise, the r²SCAN and rev-vdW-DF2 values are VASP's, shifted by our DFT code's difference from it on single points in r²SCAN. The HSE06 value comes from the same code and supercells as its levels, with no dispersion forces. The rev-vdW-DF2 value comes from single points in VASP on r²SCAN's structures and spins, at each charge within 0.5 eV of the lowest in r²SCAN. HSE06's and rev-vdW-DF2's formation energies haven't been checked against measurements.", "r²SCAN": {"program": "VASP, shifted towards our DFT code", "charge": 0, "energy_eV": 2.57}, "HSE06": {"no_value": "It isn't settled in this method."}, "rev-vdW-DF2": {"program": "VASP, shifted towards our DFT code", "charge": 0, "energy_eV": 2.01}, "agreement": {"on_the_sign": "they agree", "spread_eV": 0.56, "spread_as_percent_of_the_mean_size": 24}}, "explaining_quantities": {"about": "These are for the first supercell, and the charges that came out stable, except those whose energy is only an estimate. Each functional relaxes from the last one's structure, and stops once it's predicted to gain under 8 meV more (16 in r²SCAN, after its first step), so distances may be a few hundredths of an Å off its own minimum, or still the last one's. One k-point can split bonds that should be equal, by as much as 6% for a soft centre in a narrow gap, and so a splitting of that size doesn't show a real distortion. A guest's move off its site may be false too. Orbitals are Kohn–Sham ones at the supercell's one k-point, which misses the band edges, and count from that functional's own valence-band top with no correction for the cell's charge, so they aren't transition levels. The nearest atoms needn't all be bonded.", "host_band_edges_on_r²SCAN's_structure_with_the_mean_potentials_aligned": {"r²SCAN": {"valence_band_top_eV": 0.0, "conduction_band_bottom_eV": 4.94}, "HSE06": {"valence_band_top_eV": -0.61, "conduction_band_bottom_eV": 5.17}}, "host_static_permittivity_in_r²SCAN_principal_values": [5.0, 5.1, 8.9], "r²SCAN": {"moments_and_shares": "within VASP's atomic spheres", "by_charge": {"+2": {"nearest_atoms_Å": {"N": [2.05, 2.06, 2.09, 2.13]}, "largest_move_of_a_host_atom_Å": 0.51, "the_cell's_moment_μB": 0, "highest_filled_orbital": {"eV": -0.1, "percent_on_the_guest": 0}, "lowest_empty_orbital": {"eV": 3.82}}, "0": {"nearest_atoms_Å": {"C": [2.59, 2.69, 2.84, 2.89], "N": [2.9, 2.91, 2.96, 2.98, 3.04, 3.06, 3.17, 3.19]}, "largest_move_of_a_host_atom_Å": 0.33, "the_cell's_moment_μB": 0, "highest_filled_orbital": {"eV": 1.7, "percent_on_the_guest": 74}, "lowest_empty_orbital": {"eV": 4.89, "percent_on_the_guest": 5}}, "-1": {"is_settled": false, "nearest_atoms_Å": {"C": [2.08, 2.6], "N": [2.09, 2.56]}, "largest_move_of_a_host_atom_Å": 0.56, "the_cell's_moment_μB": 1, "moment_on_the_guest_μB": 0.01, "highest_filled_orbital": {"eV": 2.35, "percent_on_the_guest": 11}, "lowest_empty_orbital": {"eV": 3.83, "percent_on_the_guest": 11}}, "-2": {"is_settled": false, "nearest_atoms_Å": {"C": [1.93, 2.44], "N": [1.98, 2.12]}, "largest_move_of_a_host_atom_Å": 1.12, "the_cell's_moment_μB": 0, "highest_filled_orbital": {"eV": 2.08, "percent_on_the_guest": 22}, "lowest_empty_orbital": {"eV": 3.82, "percent_on_the_guest": 5}}, "-3": {"is_settled": false, "nearest_atoms_Å": {"C": [1.94, 2.46], "N": [1.96, 2.04]}, "largest_move_of_a_host_atom_Å": 1.13, "the_cell's_moment_μB": 1, "moment_on_the_guest_μB": 0.02, "highest_filled_orbital": {"eV": 3.38, "percent_on_the_guest": 4}, "lowest_empty_orbital": {"eV": 4.38, "percent_on_the_guest": 5}}}}, "HSE06": {"moments_and_shares": "Hirshfeld's and Voronoi's, in our DFT code", "by_charge": {"+2": {"is_settled": false, "nearest_atoms_Å": {"N": [2.05, 2.07, 2.1, 2.11]}, "largest_move_of_a_host_atom_Å": 0.49, "the_cell's_moment_μB": 0, "highest_filled_orbital": {"eV": -0.11, "percent_on_the_guest": 0}, "lowest_empty_orbital": {"eV": 4.82, "percent_on_the_guest": 25}}, "0": {"is_settled": false, "nearest_atoms_Å": {"C": [2.68, 2.68, 2.87, 2.89], "N": [2.88, 2.89, 2.99, 3.0, 3.03, 3.04, 3.2, 3.22]}, "largest_move_of_a_host_atom_Å": 0.33, "the_cell's_moment_μB": 0, "highest_filled_orbital": {"eV": 2.08, "percent_on_the_guest": 66}, "lowest_empty_orbital": {"eV": 5.82, "percent_on_the_guest": 1}}, "-2": {"is_settled": false, "nearest_atoms_Å": {"C": [1.94, 2.43], "N": [1.98, 2.1]}, "largest_move_of_a_host_atom_Å": 1.12, "the_cell's_moment_μB": 0, "highest_filled_orbital": {"eV": 2.14, "percent_on_the_guest": 16}, "lowest_empty_orbital": {"eV": 4.76, "percent_on_the_guest": 6}}, "-3": {"is_settled": false, "nearest_atoms_Å": {"C": [1.95, 2.44], "N": [1.96, 2.03]}, "largest_move_of_a_host_atom_Å": 1.13, "the_cell's_moment_μB": 1, "moment_on_the_guest_μB": 0.04, "highest_filled_orbital": {"eV": 3.64, "percent_on_the_guest": 4}, "lowest_empty_orbital": {"eV": 5.24, "percent_on_the_guest": 5}}}}, "DD-RSH-CAM": {"moments_and_shares": "Hirshfeld's and Voronoi's, in our DFT code", "by_charge": {"+2": {"is_settled": false, "nearest_atoms_Å": {"N": [2.07, 2.08, 2.11, 2.11]}, "largest_move_of_a_host_atom_Å": 0.46, "the_cell's_moment_μB": 0, "highest_filled_orbital": {"eV": -0.11, "percent_on_the_guest": 0}, "lowest_empty_orbital": {"eV": 6.53, "percent_on_the_guest": 26}}, "0": {"is_settled": false, "nearest_atoms_Å": {"C": [2.66, 2.68, 2.87, 2.89], "N": [2.86, 2.87, 2.96, 2.98, 2.99, 3.0, 3.21, 3.25]}, "largest_move_of_a_host_atom_Å": 0.3, "the_cell's_moment_μB": 0, "highest_filled_orbital": {"eV": 2.7, "percent_on_the_guest": 66}, "lowest_empty_orbital": {"eV": 7.5, "percent_on_the_guest": 1}}, "-2": {"is_settled": false, "nearest_atoms_Å": {"C": [1.95, 2.41], "N": [1.99, 2.08]}, "largest_move_of_a_host_atom_Å": 1.09, "the_cell's_moment_μB": 0, "highest_filled_orbital": {"eV": 2.39, "percent_on_the_guest": 16}, "lowest_empty_orbital": {"eV": 6.44, "percent_on_the_guest": 6}}, "-3": {"is_settled": false, "nearest_atoms_Å": {"N": [1.96, 2.02], "C": [1.96, 2.43]}, "largest_move_of_a_host_atom_Å": 1.11, "the_cell's_moment_μB": 1, "moment_on_the_guest_μB": 0.03, "highest_filled_orbital": {"eV": 3.93, "percent_on_the_guest": 3}, "lowest_empty_orbital": {"eV": 6.95, "percent_on_the_guest": 5}}, "-4": {"is_settled": false, "nearest_atoms_Å": {"C": [1.97, 2.44], "N": [1.98, 2.06]}, "largest_move_of_a_host_atom_Å": 1.04, "the_cell's_moment_μB": 0, "highest_filled_orbital": {"eV": 3.02, "percent_on_the_guest": 7}, "lowest_empty_orbital": {"eV": 7.03, "percent_on_the_guest": 2}}}}}, "structure": {"host": {"relaxed_in": "r²SCAN", "relaxed_by": "our DFT code", "cell": {"a": 5.467, "b": 13.926, "c": 4.85}, "sites": [["Si", "8b", 0.097, 0.2023, 0], ["C", "4a", 0, 0, 0.0491], ["N", "8b", 0.0282, 0.0856, 0.0553], ["N", "8b", 0.1257, 0.228, 0.6543]], "starting_structure": "a calculated one from the Materials Project"}, "defect_in_r²SCAN": {"supercell_vectors_Å": [[10.935, 0.0, 0.0], [5.467, -6.963, -7.274], [5.467, 6.963, -7.274]], "the_16_nearest_atoms_from_the_guest_by_charge_Å": {"+2": [["N", -0.5, -0.22, -1.97], ["N", 2.05, -0.19, 0.01], ["N", -0.48, -0.27, 2.02], ["N", -1.1, 1.75, 0.51], ["C", 2.25, -1.42, 0.0], ["C", -0.39, -1.41, -2.33], ["Si", -0.97, 1.41, 2.23], ["C", -0.39, -1.45, 2.4], ["N", -2.82, -0.29, 0.1], ["Si", 0.08, 2.87, -0.2], ["N", 1.58, 2.41, 0.56], ["Si", -2.68, 1.37, -0.21], ["N", 0.23, 2.4, -1.85], ["Si", -0.97, 1.39, -2.58], ["Si", 2.79, 1.41, -0.2], ["N", 2.3, -2.61, 0.03]], "0": [["C", -0.03, -0.05, 2.59], ["C", -0.04, -0.07, -2.69], ["C", 2.84, -0.07, 0.03], ["C", -2.89, -0.04, 0.04], ["N", 0.0, -1.27, -2.6], ["N", -0.09, 1.13, -2.68], ["N", -0.25, 1.14, 2.72], ["N", 0.18, -1.24, 2.71], ["N", 2.75, -1.28, 0.07], ["N", -2.83, 1.17, 0.09], ["N", 2.96, 1.13, 0.05], ["N", -0.73, 3.06, 0.57], ["N", -2.97, -1.24, 0.05], ["N", 0.66, -3.16, 0.57], ["Si", -2.26, 2.75, -0.19], ["Si", 2.19, -2.85, -0.2]], "-1, not settled": [["C", 0.01, 0.28, 2.06], ["N", -0.18, -0.79, -1.92], ["N", 0.18, 1.49, -2.07], ["C", -0.04, 0.34, -2.58], ["N", -0.2, -0.84, 2.7], ["C", 2.82, 0.39, 0.16], ["N", -2.7, -0.9, 0.24], ["C", -2.87, 0.29, 0.2], ["N", 0.2, 1.44, 2.61], ["N", -0.72, -2.83, 0.69], ["N", 2.91, -0.82, 0.17], ["N", 2.72, 1.59, 0.2], ["N", -3.03, 1.49, 0.22], ["Si", -2.25, -2.52, -0.04], ["Si", -0.54, -2.41, 2.38], ["Si", -0.55, -2.4, -2.43]], "-2, not settled": [["C", 1.52, 0.25, -1.17], ["N", -1.34, -0.87, 1.18], ["N", -0.99, 1.35, 1.3], ["C", -1.7, 0.3, 1.73], ["N", 2.27, -0.79, -1.43], ["N", 1.84, 1.48, -1.51], ["Si", -1.58, -2.54, 0.92], ["Si", -0.54, 2.95, 0.94], ["N", -0.34, 3.31, -0.76], ["N", -1.66, -2.93, -0.79], ["Si", 1.24, 3.01, -1.54], ["Si", 2.31, -2.42, -1.55], ["N", 1.07, -3.45, -0.79], ["C", -0.9, 0.23, -3.72], ["N", -0.3, -3.47, 1.64], ["N", 1.03, 3.36, 1.64]], "-3, not settled": [["C", 1.51, 0.21, -1.21], ["N", -1.31, -0.94, 1.12], ["N", -1.02, 1.32, 1.18], ["C", -1.77, 0.25, 1.69], ["N", 1.83, 1.43, -1.6], ["N", 2.26, -0.83, -1.49], ["Si", -0.56, 2.86, 0.84], ["Si", -1.56, -2.56, 0.82], ["N", -0.31, 3.29, -0.86], ["N", -1.64, -2.98, -0.9], ["Si", 1.25, 2.96, -1.65], ["Si", 2.31, -2.46, -1.66], ["N", 1.08, -3.51, -0.9], ["N", 1.03, 3.32, 1.53], ["N", -0.29, -3.55, 1.52], ["C", 1.75, 0.19, 3.47]]}}}, "notes": {"on all the methods": ["Charges from +2 to −4 were calculated, in a supercell of 84 atoms whose images lie 10.9 Å apart. There, at one mean-value k-point, away from Γ, VASP relaxed 128 defect structures with PBEsol, and then, with r²SCAN, the best at each charge that the defect held. A relaxation stops, often at its first step in the second functional, once it is predicted to gain under 4 meV more in the first or 8 meV in the second (16 after its first step), and that gain is counted. One that runs out of steps may have up to 50 meV left. The size correction (after Kumagai and Oba) uses a static permittivity of 5.0 to 8.9 by axis. Of the structures in PBEsol, 68 began from random places, at charges of +2, +1, 0, −1, −2, −3 and −4, and two of these came to no usable end. Where PBEsol left other forms near the best there, the lowest few were relaxed in r²SCAN too. Last, ten in PBEsol began from the best structure of a nearby charge. That stage, with its finds carried to nearby charges, lowered the first supercell's own state by 0.34 eV at −1, 0.31 eV at −2 and 0.48 eV at −3. Since the first supercell's size can decide between close structures, one more of them, at a charge of −2, was relaxed in r²SCAN in a larger one too. No clearly lower state came of that.", "Only its likeliest places and some random ones were calculated, so a lower one may have been missed.", "A guest that takes a host atom's site, and leaves that atom between the others, can count as this defect too, but the search often misses such forms. The values aren't compared with those of the two as separate defects, which may cost less.", "Only the nearest neighbours are listed, so longer bonds may be left out.", "Every value leaves out spin–orbit coupling, which in r²SCAN hardly changes the host's gap.", "The host was relaxed with its symmetry kept. On a coarser k-mesh that both codes took, VASP's gap with the supercell's PAW files differs from our DFT code's in HSE06 by +0.001 eV (+0.0%), and in DD-RSH-CAM by +0.026 eV (+0.4%).", "DD-RSH-CAM's share of exact exchange comes from the electronic permittivity in r²SCAN, and wasn't made self-consistent. Fitted to the screening in the random-phase approximation on r²SCAN's bands, its inverse range is 1.31 Å⁻¹.", "The search can still miss a lower structure. In 91 settled defects of a random sample, twelve further random starting structures at each charge that they held lowered the least energy at some Fermi level by over 0.1 eV in 11, in r²SCAN's first supercell. The median of those falls was 0.4 eV (17% of the gap), and the largest 1.9 eV. Counting unstable charges too, 27 of 424 states fell by over 0.1 eV. This record's values include no such further random structures.", "At a charge of −1, −2 and −3, the stage with random starts replaced the search's earlier state, for a gain of under 0.5 eV. That earlier state may not have gone on to any larger supercell or hybrid, where it could be the lower. ", "To scale any error here, 0.1 eV is 1.7% of this crystal's gap in HSE06. The tests and other runs of ours that the methods' notes cite mostly used earlier builds of the programs."], "on r²SCAN": ["Aligned by the mean electrostatic potential, HSE06's valence-band top lies 0.61 eV below r²SCAN's, and its conduction-band bottom 0.23 eV above r²SCAN's, whose gap is 4.94 eV with the supercell's settings. Unless it is said below, a deep level stays put while those edges move, so its depth changes by that edge's shift.", "With r²SCAN, VASP also relaxed the states that are stable or nearly so in a larger supercell, of 168 atoms whose images lie 13.9 Å apart, and corrected them likewise. That changed their energies by −0.02 eV at +2, +0.03 eV at +1, −0.01 eV at 0, +0.01 eV at −1, −0.09 eV at −2 and −0.06 eV at −3. The results include those changes, while the structures and the relaxation that follows a capture are the first cell's. Any other charge takes the change of the nearest one that was repeated. Counting from the valence-band top, the first cell alone gave (+2/0) at 2.65 eV; (0/−1) at 4.03 eV; (−1/−2) at 4.15 eV; (−2/−3) at 5.42 eV. Not all of that is settled. A still larger cell might move (−1/−2) by up to as much again, either way.", "The level (+2/0) takes more than one electron at once (negative U), and there the charge +1 lies 0.18 eV higher.", "At a charge of +2, it has 4 N at 2.05 to 2.13 Å. At a charge of 0, it has 4 C at 2.59 to 2.89 Å and 6 N at 2.90 to 3.06 Å. At a charge of −1, with one unpaired electron and 55% of the atoms' spin on one C, it has 1 C at 2.08 Å and 1 N at 2.09 Å. At a charge of −2, it has 1 C at 1.93 Å and 2 N at 1.98 to 2.12 Å, and 2 C atoms have moved 0.9 to 1.1 Å off their sites. At a charge of −3, with one unpaired electron and 48% of the atoms' spin on one C, it has 1 C at 1.94 Å and 2 N at 1.96 to 2.04 Å, and 2 C atoms have moved 1.0 to 1.1 Å off their sites.", "At a charge of −4 it or the atoms near it can rearrange, but the best such structure that was found misses being stable by 0.36 eV where it comes nearest: it has 1 C at 1.96 Å and 2 N at 1.99 to 2.09 Å, and 2 C atoms have moved 0.9 to 1.1 Å off their sites.", "By these energies the crystal can't form from N₂ at 1000 K and 1 bar (−1.03 eV for N), so, of the growths that its competing phases allow, the one that needs the least of that gas is taken, whether or not it is the best. These energies put the crystal 82 meV per atom above its competing phases of other formulas, so it is taken as level with them, which narrows the chemical potentials' range or fixes them. From its element at 0 K, whatever else that would form, it costs 0.88 eV less.", "At a charge of +2 the defect can capture an electron from the conduction-band bottom, which frees 2.95 eV. The atoms then move, by 5.3 amu^½ Å in mass-weighted distance, and give 1.32 eV to phonons, so the emission peaks at 1.63 eV. Of that relaxation, 0.24 eV is the correction for the cell's size, mostly for the ions' polarisation beyond it. The motion and its forces are only those within the cell. By the forces that set off that motion, the phonons' mean energy is 69 meV. That makes the band 0.71 eV wide at half its height in the cold, and 0.76 eV at 300 K. The two states' parabolas cross 0.51 eV up, which is the classical barrier to capture without light. Any error in HSE06's gap passes into these energies. This capture is at the level (+2/+1), 2.83 eV above the valence-band top and 2.95 eV below the conduction-band bottom. That isn't among the levels above, since the state at a charge of +1 misses being stable by 0.18 eV where it comes nearest. In that state, with one unpaired electron and 66% of the atoms' spin on one Zn, it has 5 N at 2.23 to 2.66 Å and 1 C at 2.68 Å. Stiff modes rule the phonons' mean energy, and far softer ones the atoms' motion, so that Huang–Rhys factor can't be trusted. The electron is taken from its band's edge, though by this method it first traps itself in this crystal, by 1.38 eV, which would lower the zero-phonon line by as much. In our tests of an earlier version of this method in GaN, emission peaks were 0.15 to 0.9 eV too low, or 4 to 26% of its gap.", "At a charge of −1, but for the move of the conduction-band bottom to HSE06's, electrons are bound hardly more deeply than in the perfect crystal, if at all, and may lie on the host. So that charge isn't counted. Whether a charge more negative than 0 is stable isn't known, since that turns on an energy that this method can't give.", "These numbers aren't settled, and are only for information. With the Fermi level at the valence-band top, the formation energy came out at 7.49 eV at a charge of −1, 11.54 eV at −2, 16.99 eV at −3 and 23.12 eV at −4. Counted from the valence-band top, the runs put the level (0/−1) at 4.04 eV, the level (−1/−2) at 4.05 eV and the level (−2/−3) at 5.45 eV.", "With the Fermi level less than 0.93 eV above the valence-band top its energy is below zero, so it would form until it had pushed the Fermi level back. No growth is in equilibrium with so unstable a crystal. ", "HSE06 often makes so wide a gap too narrow, by a few tenths of an eV or, in the widest, by over 2 eV, so levels may lie further from one edge or both than is given, and one just inside the true gap may be missed. The edges' error also passes into the formation energies of charged states, and of those with a shallow or localised carrier.", "The search was cut short on the side of more negative charges, so one that isn't counted may be stable near the conduction band.", "The chemical potentials rest on energies at 0 K in r²SCAN, by our DFT code, of the elements, the host and any competing phases, each relaxed within its symmetry and searched for lower magnetic states in small cells. Those phases were picked from lists of known and predicted crystals by earlier calculations and learned potentials' estimates, so one may have been missed. Unmeasured cells that seem to be only the host with a little of the guest weren't counted."], "on HSE06": ["Our DFT code then relaxed the perfect cell and seven of the defect's structures in HSE06, on the same lattice. The perfect cell's atoms moved by up to 0.01 Å, which gained 0.07 eV, and the defect's structures were given the same moves beforehand. The valence-band top and the gap of 5.78 eV are HSE06's by our DFT code for the crystal's own cell, whose atoms were relaxed likewise, but on a k-mesh and with its symmetry kept. That widened the gap by 0.01 eV.", "The study in r²SCAN has these doubts. At a charge of −1, but for the move of the conduction-band bottom to HSE06's, electrons are bound hardly more deeply than in the perfect crystal, if at all, and may lie on the host. So that charge isn't counted. Whether a charge more negative than 0 is stable isn't known, since that turns on an energy that this method can't give. The hybrid started only from its structures, so a level beside a charge of −1 isn't settled here either.", "At each structure's end our DFT code searched for a lower electronic state, with the net spin free. The atoms were held in that search, so it can miss a state that is lower only once they have moved. For the states that count it found none more than 0.03 eV lower.", "With r²SCAN, VASP also relaxed the states that are stable or nearly so in a larger supercell, of 168 atoms whose images lie 13.9 Å apart, and corrected them likewise. That changed their energies by −0.02 eV at +2, +0.03 eV at +1, −0.01 eV at 0, +0.01 eV at −1, −0.09 eV at −2 and −0.06 eV at −3. HSE06 wasn't run in that cell, and its energies at those charges are given the same changes. A still larger cell might move a level by up to as much again, either way. Any other charge takes the change of the nearest one that was repeated.", "As the Fermi level rises through the gap, the defect's charge seems to go from +2 to 0, then −2, then −3. (+2/0) lies 2.69 eV above the valence-band top and 3.09 eV below the conduction-band bottom. It takes more than one electron at once (negative U), and there the charge +1 lies 0.23 eV higher. (0/−2) isn't settled, and came out 4.05 eV above the valence-band top and 1.73 eV below the conduction-band bottom. It takes more than one electron at once (negative U), and there the charge −1 lies 0.19 eV higher. (−2/−3) isn't settled, and came out 5.48 eV above the valence-band top and 0.30 eV below the conduction-band bottom.", "Counting from the valence-band top, the study from r²SCAN's energies, in HSE06's gap of 5.77 eV on r²SCAN's structure, has (+2/0) at 2.65 eV; (0/−1) at 4.04 eV; (−1/−2) at 4.05 eV; (−2/−3) at 5.45 eV. Not all of that study's levels are settled.", "At a charge of +2, it has 4 N at 2.05 to 2.11 Å. At a charge of 0, it has 4 C at 2.68 to 2.89 Å, 9 N at 2.88 to 3.23 Å and 2 Si at 3.56 to 3.59 Å. At a charge of −2, it has 1 C at 1.94 Å and 2 N at 1.98 to 2.10 Å, and 2 C atoms have moved 0.9 to 1.1 Å off their sites. At a charge of −3, with one unpaired electron and 33% of the atoms' spin on one C, it has 1 C at 1.95 Å and 2 N at 1.96 to 2.03 Å, and 2 C atoms have moved 1.0 to 1.1 Å off their sites.", "At a charge of −4 it can rearrange, but the best such structure that was found misses being stable by 0.46 eV where it comes nearest: it has 1 C at 1.95 Å and 2 N at 1.98 to 2.07 Å, and 2 C atoms have moved 0.9 to 1.1 Å off their sites.", "The defect's own relaxation in HSE06 gained 0.04 eV at +2, 0.03 eV at +1, 0.04 eV at 0, 0.03 eV at −1, 0.03 eV at −2, 0.01 eV at −3 and 0.02 eV at −4.", "The following capture's numbers are only for information, and aren't settled, since one of its two states isn't counted as stable. At a charge of +1 the defect can capture a hole from the valence-band top, which frees 2.92 eV. The atoms then move, by 5.3 amu^½ Å in mass-weighted distance, and give 1.94 eV to phonons, so the emission peaks at 0.98 eV. Of that relaxation, 0.36 eV is the correction for the cell's size, mostly for the ions' polarisation beyond it. The motion and its forces are only those within the cell. By the forces that set off that motion, the phonons' mean energy is 51 meV, and so the Huang–Rhys factor is 38. That makes the band 0.74 eV wide at half its height in the cold, and 0.85 eV at 300 K. The two states' parabolas cross 0.12 eV up, which is the classical barrier to capture without light. Any error in HSE06's gap passes into these energies. This capture is at the level (+2/+1), 2.92 eV above the valence-band top and 2.86 eV below the conduction-band bottom. That isn't among the levels above, since the state at a charge of +1 misses being stable by 0.23 eV where it comes nearest. In that state, with one unpaired electron and 56% of the atoms' spin on one Zn, it has 5 N at 2.23 to 2.65 Å and 1 C at 2.68 Å.", "That near the conduction-band bottom, and at so high a charge, (−2/−3) may not lie in the gap at all, given the error of the correction for the cell's size.", "HSE06 often makes so wide a gap too narrow, by a few tenths of an eV or, in the widest, by over 2 eV, so levels may lie further from one edge or both than is given, and one just inside the true gap may be missed."], "on DD-RSH-CAM": ["Our DFT code then relaxed the perfect cell and seven of the defect's structures in DD-RSH-CAM, on the same lattice. The perfect cell's atoms moved by up to 0.05 Å, which gained 0.35 eV, and the defect's structures were given the same moves beforehand. The valence-band top and the gap of 7.46 eV are DD-RSH-CAM's by our DFT code for the crystal's own cell, whose atoms were relaxed likewise, but on a k-mesh and with its symmetry kept. That widened the gap by 0.04 eV. DD-RSH-CAM's share of exact exchange falls from 100% at short range to 30% at long range, which is the inverse of the crystal's electronic permittivity, and is half way between at 0.4 Å.", "The study in r²SCAN has these doubts. At a charge of −1, but for the move of the conduction-band bottom to HSE06's, electrons are bound hardly more deeply than in the perfect crystal, if at all, and may lie on the host. So that charge isn't counted. Whether a charge more negative than 0 is stable isn't known, since that turns on an energy that this method can't give. The hybrid started only from its structures, so a level beside a charge of −1 isn't settled here either.", "At each structure's end our DFT code searched for a lower electronic state, with the net spin free. The atoms were held in that search, so it can miss a state that is lower only once they have moved. For the states that count it found none more than 0.03 eV lower.", "With r²SCAN, VASP also relaxed the states that are stable or nearly so in a larger supercell, of 168 atoms whose images lie 13.9 Å apart, and corrected them likewise. That changed their energies by −0.02 eV at +2, +0.03 eV at +1, −0.01 eV at 0, +0.01 eV at −1, −0.09 eV at −2 and −0.06 eV at −3. DD-RSH-CAM wasn't run in that cell, and its energies at those charges are given the same changes. A still larger cell might move a level by up to as much again, either way. Any other charge takes the change of the nearest one that was repeated.", "As the Fermi level rises through the gap, the defect's charge seems to go from +2 to 0, then −2, then −3, then −4. (+2/0) lies 3.77 eV above the valence-band top and 3.69 eV below the conduction-band bottom. It takes more than one electron at once (negative U), and there the charge +1 lies 0.13 eV higher. (0/−2) isn't settled, and came out 5.16 eV above the valence-band top and 2.29 eV below the conduction-band bottom. It takes more than one electron at once (negative U), and there the charge −1 lies 0.11 eV higher. (−2/−3) isn't settled, and came out 6.51 eV above the valence-band top and 0.95 eV below the conduction-band bottom. (−3/−4) isn't settled, and came out 7.31 eV above the valence-band top and 0.15 eV below the conduction-band bottom.", "Counting from the valence-band top, the study from r²SCAN's energies, in HSE06's gap of 5.8 eV, has (+2/0) at 2.65 eV; (0/−1) at 4.04 eV; (−1/−2) at 4.05 eV; (−2/−3) at 5.45 eV. That puts (+2/0) 3.12 eV, (0/−1) 1.73 eV, (−1/−2) 1.72 eV and (−2/−3) 0.32 eV below HSE06's conduction-band bottom. Not all of that study's levels are settled.", "At a charge of +2, it has 4 N at 2.07 to 2.11 Å. At a charge of 0, it has 4 C at 2.66 to 2.89 Å, 7 N at 2.86 to 3.21 Å and 1 Si at 3.56 Å. At a charge of −2, it has 1 C at 1.95 Å and 2 N at 1.99 to 2.08 Å, and 2 C atoms have moved 1.0 to 1.1 Å off their sites. At a charge of −3, with one unpaired electron and 37% of the atoms' spin on one C, it has 1 C at 1.96 Å and 2 N at 1.96 to 2.02 Å, and 2 C atoms have moved 1.1 Å off their sites. At a charge of −4, it has 1 C at 1.97 Å and 2 N at 1.98 to 2.06 Å, and 2 C atoms have moved 0.9 to 1.0 Å off their sites.", "The defect's own relaxation in DD-RSH-CAM gained 0.10 eV at +2, 0.08 eV at +1, 0.08 eV at 0, 0.07 eV at −1, 0.11 eV at −2, 0.09 eV at −3 and 0.11 eV at −4.", "The following capture's numbers are only for information, and aren't settled, since one of its two states isn't counted as stable. At a charge of +1 the defect can capture an electron from the conduction-band bottom, which frees 3.82 eV. The atoms then move, by 7.9 amu^½ Å in mass-weighted distance, and give 1.65 eV to phonons, so the emission peaks at 2.18 eV. Of that relaxation, 0.28 eV is the correction for the cell's size, mostly for the ions' polarisation beyond it. The motion and its forces are only those within the cell. By the forces that set off that motion, the phonons' mean energy is 51 meV, and so the Huang–Rhys factor is 32. That makes the band 0.68 eV wide at half its height in the cold, and 0.79 eV at 300 K. The two states' parabolas cross 0.72 eV up, which is the classical barrier to capture without light. Any error in DD-RSH-CAM's gap passes into these energies. This capture is at the level (+1/0), 3.63 eV above the valence-band top and 3.82 eV below the conduction-band bottom. That isn't among the levels above, since the state at a charge of +1 misses being stable by 0.13 eV where it comes nearest. In that state, with one unpaired electron and 58% of the atoms' spin on one Zn, it has 5 N at 2.27 to 2.71 Å and 2 C at 2.66 to 2.76 Å.", "That near the conduction-band bottom, and at so high a charge, (−3/−4) may not lie in the gap at all, given the error of the correction for the cell's size. The search stops at a charge of −4, though the defect may have room for more electrons. So a level may be missing where the Fermi level is high."]}, "run_times": ["HSE06 single point, with a search for lower states, in our DFT code, 2 runs (84 to 85 atoms): 67 to 339 s each on 8 vCPUs (AMD EPYC, Intel Xeon).", "HSE06 relaxation, with a search for lower states, in our DFT code, 9 runs (84 to 85 atoms): 292 to 585 s each on 8 vCPUs (AMD EPYC, Intel Xeon).", "HSE06 band edges of the host in our DFT code (14 atoms): 15 s on 16 vCPUs (AMD EPYC).", "HSE06 relaxation of the host's own cell in our DFT code (14 atoms): 46 s on 8 vCPUs (Intel Xeon).", "HSE06 band edges of the host in our DFT code (14 atoms): 40 s on 8 vCPUs (AMD EPYC).", "DD-RSH-CAM single point, with a search for lower states, in our DFT code, 2 runs (84 to 85 atoms): 190 to 1,640 s each on 8 vCPUs (AMD EPYC, Intel Xeon).", "DD-RSH-CAM relaxation, with a search for lower states, in our DFT code, 9 runs (84 to 85 atoms): 446 to 1,975 s each on 8 vCPUs (AMD EPYC, Intel Xeon).", "DD-RSH-CAM band edges of the host in our DFT code (14 atoms): 22 s on 16 vCPUs (AMD EPYC).", "DD-RSH-CAM relaxation of the host's own cell in our DFT code (14 atoms): 86 s on 8 vCPUs (AMD EPYC).", "DD-RSH-CAM band edges of the host in our DFT code (14 atoms): 120 s on 8 vCPUs (Intel Xeon).", "HSE06 single point of a reference in our DFT code (2 atoms): 49 s on 8 vCPUs (AMD EPYC).", "r²SCAN single point, with a search for lower states, in our DFT code, 6 runs (84 to 85 atoms): 37 to 118 s each on 8 vCPUs (AMD EPYC, Intel Xeon).", "r²SCAN single point of a reference in our DFT code (2 atoms): 8 s on 8 vCPUs (AMD EPYC).", "G₀W₀ of the host in our DFT code (14 atoms): 20 s on 16 vCPUs (Intel Xeon).", "G₀W₀ of a doped supercell in our DFT code, 3 runs (85 atoms): 83 to 241 s each on 16 vCPUs (Intel Xeon)."]}